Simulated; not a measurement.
{"formula": "AgGaS2", "space_group": "I-42d", "property": "point defect", "of": {"defect": "Ag on Ga's site"}, "method": {"name": "DD-RSH-CAM supercell at one k-point, with the atoms held where r²SCAN left them after a search in PBEsol, and corrected for its size", "program": "VASP 6.6.1, with our DFT code for the band gap and the permittivities, and pydefect 0.10.1 for the correction", "known_error": "This sort of defect wasn't checked systematically, but donors' levels deeper than 0.1 eV were 0.4 eV from measured ones on average, and anion vacancies' 0.2 eV."}, "notes": ["Charges from +4 to −4 were calculated, in a supercell of 48 atoms whose images lie 10.5 Å apart. There, at one mean-value k-point, away from Γ, VASP relaxed 26 defect structures with PBEsol, and then, with r²SCAN, the best at each charge that the defect held. A relaxation stops, often at its first step in the second functional, once it is predicted to gain under 4 meV more in the first or 8 meV in the second, and that gain is counted. One that runs out of steps may have up to 50 meV left. The size correction (after Kumagai and Oba) uses a static permittivity of 9.0 to 9.1 by axis.", "Where Ag has a partly filled d or f shell, its levels are less sure, since its structures and spins are r²SCAN's, and a hybrid too can misplace such a shell.", "Each charge's spin was chosen in PBEsol, at a k-point that splits degenerate levels, so a higher one may be the true one. Only the nearest neighbours are listed, so longer bonds may be left out.", "The remaining notes are on the crystal's structure and ground state.", "r²SCAN puts Cu's and Ag's filled d levels too high, so such a compound's gap is typically 0.6 to 1.1 eV too narrow, and can close."], "caution": "Some of these results are doubtful; see the notes after them.", "structure": {"cell": {"a": 5.756, "c": 10.391}, "sites": [["Ag", "4a", 0, 0, 0], ["Ga", "4b", 0, 0, 0.5], ["S", "8d", 0.2893, 0.25, 0.125]], "relaxed_in": "r²SCAN", "starting_structure": "a measured one from the Crystallography Open Database"}, "values": {"host_band_gap_eV": 2.79, "stable_charges": [0, -1, -2], "further_charges_may_be_stable": true, "transition_levels": [{"charges": "0/-1", "above_valence_band_eV": 0.87, "below_conduction_band_eV": 1.92}, {"charges": "-1/-2", "above_valence_band_eV": 1.45, "below_conduction_band_eV": 1.34}]}, "ground_state": {"method": "r²SCAN", "program": "our DFT code", "energy_above_hull_meV_per_atom": 0, "magnetic_order": "none"}, "notes_on_the_results": {"notes": ["VASP then ran DD-RSH-CAM on five of the defect's structures and on the perfect cell, with the atoms held. Those are the states that were stable in r²SCAN or might become so, and the hybrid hasn't tested any other charge. The valence-band top is the perfect cell's highest level, moved by r²SCAN's step from its k-point to the true top, and the gap of 2.8 eV is DD-RSH-CAM's by our DFT code. DD-RSH-CAM's share of exact exchange falls from 100% at short range to 16% at long range, which is the inverse of the crystal's electronic permittivity, and is half way between at 0.4 Å.", "A charge of +1 isn't counted, since its last carriers may belong to the host, and stay near the defect only in so small a cell. But it may be a real state of the defect.", "As the Fermi level rises through the gap, the defect's charge seems to go from +1 to 0, then −1, then −2. (+1/0) isn't settled, and came out 0.22 eV above the valence-band top and 2.58 eV below the conduction-band bottom. (0/−1) lies 0.87 eV above the valence-band top and 1.92 eV below the conduction-band bottom. (−1/−2) lies 1.45 eV above the valence-band top and 1.34 eV below the conduction-band bottom.", "Counting from the valence-band top, the study from r²SCAN's energies, in HSE06's gap of 2.2 eV, has (0/−1) at 0.88 eV; (−1/−2) at 1.42 eV. That puts (0/−1) 1.37 eV and (−1/−2) 0.83 eV below HSE06's conduction-band bottom.", "At a charge of −2, it has 4 S at 2.49 Å, where Ga had 4 S at 2.29 Å. At a charge of −1, with one unpaired electron and 62% of the atoms' spin on three S and one Ag, it has 4 S at 2.44 to 2.48 Å, where Ga had 4 S at 2.29 Å. At a charge of 0, with two unpaired electrons and 61% of the atoms' spin on four S and one Ag, it has 4 S at 2.45 to 2.48 Å, where Ga had 4 S at 2.29 Å. At a charge of +1, with one unpaired electron and 60% of the atoms' spin on four S and one Ag, it has 4 S at 2.44 to 2.49 Å, where Ga had 4 S at 2.29 Å."]}, "run_times": {"this_property": ["Our DFT code, r²SCAN DFPT permittivity and Born charges with their ground state (8 atoms, 5×5×5 k-mesh, further k-points of its own for the field's response): 19 s on 16 vCPUs (AMD EPYC).", "Our DFT code, RPA@r²SCAN dielectric matrix at one q-point with its ground state (8 atoms, 4 k-points, 718 empty bands, 150 eV screening cutoff): 12 s on 16 vCPUs (AMD EPYC).", "Our DFT code, DD-RSH-CAM single point (8 atoms, 75 k-points): 46 s on 16 vCPUs (Intel Xeon).", "Our DFT code, DD-RSH-CAM's screened stand-in single point with band energies (8 atoms, 75 k-points, bands at 1 k-point): 40 s on 16 vCPUs (AMD EPYC).", "Our DFT code, r²SCAN single point (8 atoms, 75 k-points): 6 s on 4 vCPUs (AMD EPYC).", "Our DFT code, HSE06 single point with band energies (8 atoms, 75 k-points, bands at 1 k-point): 32 s on 16 vCPUs (AMD EPYC).", "Our DFT code, r²SCAN single point with band energies (8 atoms, 5×5×5 k-mesh, bands at 4 k-points): 8 s on 4 vCPUs (AMD EPYC).", "Our DFT code, r²SCAN DFPT Γ-point phonons, permittivity and Born charges with their ground state (8 atoms, 5×5×5 k-mesh, further k-points of its own for the field's response): 34 s on 16 vCPUs (AMD EPYC).", "pydefect, finite-size charge corrections, 39 runs: 2 to 3 s each on 4 vCPUs, summing to 85 s.", "Its runs, timed or not, include those on the perfect crystal, and the semilocal search for the defect's structures."]}}